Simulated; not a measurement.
{"formula": "Ba3In", "space_group": "P6_3/mmc", "property": "plasma frequency and Fermi velocity", "method": {"name": "r²SCAN", "program": "The DFT code and BoltzTraP2 26.3.1", "known_error": "In our tests on 28 metals, its plasma frequencies missed the measured ones by 13% in the median and were mostly too high, most of all in the magnets Fe and FeSn, at 1.7 and 2.6 times the measured."}, "notes": ["BoltzTraP2 interpolated the bands from 330 irreducible k-points. The sums over the Fermi surface are at 300 K, without spin–orbit coupling. The plasma frequency is Drude's, unscreened. All electrons are taken to have one mean free path λ, which isn't calculated. Correlations that make electrons heavier are left out.", "These are the figures of the magnetic order that is given, and can change much with that order."], "caution": "The crystal's structure or ground state is in some doubt; see the notes after the results.", "structure": {"cell": {"a": 8.233, "c": 6.114}, "sites": [["Ba", "6h", 0.8198, 0.6396, 0.25], ["In", "2c", "1/3", "2/3", 0.25]], "relaxed_in": "r²SCAN", "starting_structure": "a guess, made by putting other elements into another crystal's structure, and relaxing or resizing it with learned potentials"}, "values": {"plasma_frequency_eV": 1.74, "rms_fermi_velocity_1e5_m_per_s": 3.67, "resistivity_times_mean_free_path_1e-16_ohm_m2": 63.0, "lowest_plasma_frequency_eV": 1.38, "highest_plasma_frequency_eV": 2.3, "resistivity_times_mean_free_path_along_best_axis_1e-16_ohm_m2": 38.8, "resistivity_times_mean_free_path_along_worst_axis_1e-16_ohm_m2": 91.4, "spin_polarisation_of_current_percent": 23}, "ground_state": {"method": "r²SCAN", "program": "dft", "energy_above_hull_meV_per_atom": 58, "magnetic_order": "ferromagnetic", "kind_of_order_is_decided_in_this_method": false}, "notes_on_the_results": {"notes": ["The plasma frequency is 1.38 eV in the ab plane and 2.30 along c, with a root mean square of 1.74.", "The resistivity times λ is 91.4 × 10⁻¹⁶ Ω m² in the ab plane and 38.8 along c, with a harmonic mean of 63.0.", "The mean plasma frequency is 1.37 eV for the majority spin and 1.08 eV for the minority spin, which add in squares. In these sums the two spins have 0.19 and 0.20 states per eV and atom, with root-mean-square velocities of 4.13 and 3.17 × 10⁵ m/s. With one relaxation time, the current's spin polarisation is 23%, in favour of the majority spin.", "The remaining notes are on the crystal's structure and ground state.", "The crystal lies 58 meV per atom above another structure of this formula, one from OQMD in space group P6_3/m.", "The magnetic order is undecided, since a rougher run with opposed spins, which are slight within the atomic spheres, ended near or below parallel spins and wasn't followed up. DFT often gives a metal weak moments that the real one lacks, so this one's may not be real."]}, "run_times": {"this_property": ["r²SCAN single point with band energies, 7 runs (8 atoms, 288 k-points, spin-polarised): from 13 s (bands at 35 k-points) to 36 s (bands at 320 k-points) on 16 vCPUs (AMD EPYC), summing to 3.0 min.", "BoltzTraP2, band interpolation and Boltzmann transport, 4 runs (8 atoms): from 3 s (20 bands, 35 irreducible k-points) to 4 s (20 bands, 330 irreducible k-points) on 4 vCPUs (AMD EPYC), summing to 14 s.", "Together these used 48 vCPU-minutes."]}}